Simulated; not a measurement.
{"formula": "ZnAs", "space_group": "Pbca", "property": "relaxed structure and ground state", "method": {"name": "PBEsol", "program": "dft", "in_general": "The crystal is relaxed with density functional theory in a plane-wave PAW code, using PBEsol, a GGA functional, with spin. DFT starts from a learned potential's guess (PET-MAD or PET-OMat) where that lies near the starting structure, and from the starting structure too where the guess goes far. A few collinear magnetic orders are tried wherever a moment survives, and the relaxation keeps the starting symmetry unless such an order lowers it. All this is at 0 K, for perfectly ordered crystals, without zero-point energy, spin–orbit coupling, a Hubbard U or long-range dispersion forces."}, "values": {"volume_Å3_per_atom": 19.01, "density_g_per_cm3": 6.13, "formation_energy_eV_per_atom": -0.106, "band_gap_eV": 0.21, "least_direct_gap_eV": 0.66, "magnetic_order": "none"}, "structure": {"cell": {"a": 5.626, "b": 7.204, "c": 7.503}, "sites": [["Zn", "8c", 0.0393, 0.1158, 0.1334], ["As", "8c", 0.138, 0.5749, 0.8976]], "relaxed_in": "PBEsol", "starting_structure": "a measured one from the Crystallography Open Database", "before_relaxation": {"space_group": "Pbca", "cell": {"a": 5.673, "b": 7.275, "c": 7.557}, "sites": [["Zn", "8c", 0.0414, 0.1202, 0.1355], ["As", "8c", 0.1382, 0.5727, 0.8992]]}}, "measured": ["Measured at 300 K: a = 5.673 Å, b = 7.275 Å and c = 7.557 Å (Fischer et al., Inorganic Chemistry, 2014; COD 4340532). The relaxed volume is 2.5% smaller. In the measured cell, the relaxed fractional coordinates put every atom within 0.04 Å of its measured place."], "notes_on_the_results": {"notes": ["Relaxed ZnAs: space group Pbca, 16 atoms in the primitive cell, 19.01 Å³ per atom, 6.13 g/cm³", "Neighbours: Zn has 4 As at 2.45 to 2.65 Å and 1 Zn at 2.64 Å [ZnAs₄, with angles of 88 to 132°]. As has 1 As at 2.44 Å and 4 Zn at 2.45 to 2.65 Å.", "Formation energy: −0.106 eV per atom, from hcp Zn (space group P6_3/mmc) and grey As (space group R-3m).", "Magnetism: no moments survive from a start with parallel spins.", "Band gap (PBEsol): 0.21 eV, indirect, from a point near k = (0.45, 0, 0) to a point near k = (0.27, 0.24, 0.12). The least direct gap is 0.66 eV, at a point near k = (0.47, 0, 0). Here k is in the reciprocal axes of the conventional cell."]}, "run_times": {"this_calculation": ["PBEsol single point, 5 runs (16 atoms): from 6 s (48 k-points, light settings) to 18 s (36 k-points, spin-polarised) on 4 vCPUs (AMD EPYC), summing to 52 s.", "PBEsol relaxation (16 atoms, 72 k-points, 7 steps): 34 s on 4 vCPUs (AMD EPYC).", "PBEsol single point with band energies (16 atoms, 72 k-points, bands at 104 k-points): 7 s on 16 vCPUs (AMD EPYC).", "PBEsol single point with band energies, 2 runs (16 atoms, 72 k-points): 11 s (bands at 29 k-points) and 12 s (bands at 35 k-points) on 4 vCPUs (AMD EPYC).", "Together these used 9.1 vCPU-minutes."]}}